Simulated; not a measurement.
{"property": "binding energies and charge levels of a defect pair", "host": "bixbyite In₂O₃", "formula": "In2O3", "space_group": "Ia-3", "defect": "N on a site of O next to Ti on a site of In", "symbol": "N_O–Ti_In", "method": "The defects' values and the gaps are calculated by DFT, and not measured. The main ones are the hybrid HSE06's, with PBE0's and r²SCAN's beside them where those were obtained. The program is the DFT code, a plane-wave PAW code, at 420 eV, with one mean-value k-point in each supercell. In every functional the cell is held at r²SCAN's lattice, and the host's sites and the distances between them are r²SCAN's. At each charge r²SCAN relaxed many starts in the small cell (sites, bonds made or broken, spins and random moves), and the best of those in the main cell. HSE06 then relaxed the best few at the charges that might be stable, with further starts where a carrier might settle on one atom. PBE0, whose gap is wider, relaxed HSE06's lowest states again. Charged cells have Kumagai and Oba's correction (Phys. Rev. B 89, 195205), by our own code, with the static permittivity. Band edges are the perfect crystal's in the same functional, a hybrid's from a coarse mesh plus r²SCAN's change to a fine one, and they aren't shifted to the measured gap. As a check of the size, r²SCAN's lowest structures were relaxed again in the large cell. There is no spin–orbit coupling, dispersion term or vibrational energy. Each run's spin is collinear and fixed. Open shells with no net spin were tried only on dangling bonds in a covalent crystal, or where some moments had turned over by themselves. Holes on separate anions were mostly tried only with parallel spins, so their net spin is undecided.", "known_error": "Against 60 measured levels of pairs, most of them in Si and none a deep one in an oxide, this method's HSE06 missed by 0.09 eV on average and by at most 0.42, so close levels or spins may be in the wrong order, and 14 of the 60 came out metastable or at or beyond a band's edge. Against 18 measured binding energies HSE06 missed by 0.21 eV on average and by at most 0.74, nearly always binding too strongly. Other functionals' values weren't checked against measurements. Levels in wide-gap oxides and nitrides are probably less sure, since they move with the share of exact exchange. The large cell moved about 95% of r²SCAN's levels and bindings by 0.09 eV or less, though it tends to move a layered host's further. Searching 61 defects again, with three times the random moves, found a lower state in HSE06 for 5 of them, by 0.2 to 0.5 eV, and at 7 of 183 stable charges.", "definitions": "The two parts are nearest neighbours of their kinds of site, and an interstitial lies beside its partner or on an atom beside it. A binding energy is the separate parts' energy less the pair's, so it's positive where they attract. At a fixed charge the parts share it in the cheapest way that their counted states allow, which may leave a hole (h⁺) or an electron (e⁻) to the crystal. At a given Fermi level each has its own stable charge, and electrons come and go at that level. A neutral defect is the lowest of its neutral state and its charged ones with their carriers given to the crystal, at the band's edge or self-trapped. Each charge has the lowest sites, shape and spin that were found for it, so a level may join states on unlike sites. Levels are thermodynamic. Stable charges, structures and unlabelled values are HSE06's. A level at or just beyond an edge is of a localised state, and may lie inside the real gap, above all where HSE06's is too narrow. Another functional's values are for the same charges, from its own valence band, and may lie outside its own gap. They're left out where no such state was obtained in it, or its lowest isn't counted. A state isn't counted if a carrier has over 30% of its weight spread on the far half of the atoms, so shallow, hydrogen-like levels are missing, and such a donor or acceptor shows as charged across the gap. Nor is one in which the host breaks down at an extreme charge, by joining its anions with more holes than the parts bring or by further atoms leaving their sites, though most that have a milder charge's shape do count, as do most pairs with v_O at +2. Such states weren't searched in full. A state's energy is its cell's less the perfect cell's, with its electrons exchanged at the valence band's top and no reservoir for its atoms. Its nearest atoms are in Å from its middle. An atom's moment is the spin in its share of the cell, which can be a neighbour's dangling bond's. A small v is a vacancy.", "notes_with_values_in_HSE06_unless_they_name_another_method": ["Some of these results are doubtful; see the notes after them."], "band_gap_eV": {"HSE06": 2.6, "PBE0": 3.3, "r2SCAN": 1.66}, "binding_energies": {"at_fixed_charge": [{"reaction": "N_O(+4) + Ti_In(+1) → N_O–Ti_In(+5)", "binding_eV": {"HSE06": -1.15, "PBE0": -1.16, "r2SCAN": -1.17, "r2SCAN_in_the_large_cell": -1.23}}, {"reaction": "N_O(+2) + Ti_In(+1) → N_O–Ti_In(+3)", "binding_eV": {"HSE06": 0.29, "PBE0": 0.28, "r2SCAN": 0.2, "r2SCAN_in_the_large_cell": 0.19}}, {"reaction": "N_O(+1) + Ti_In(+1) → N_O–Ti_In(+2)", "binding_eV": {"HSE06": 0.72, "PBE0": 0.72, "r2SCAN": 0.66, "r2SCAN_in_the_large_cell": 0.66}}, {"reaction": "N_O(-1) + Ti_In(+1) → N_O–Ti_In(0)", "binding_eV": {"HSE06": 0.53, "PBE0": 0.53, "r2SCAN": 0.57, "r2SCAN_in_the_large_cell": 0.57}}], "by_fermi_level_in_HSE06": [{"fermi_level": "the host's own trapped hole's", "reaction": "N_O(+5) + Ti_In(+1) + e⁻ → N_O–Ti_In(+5)", "doubt": "Undecided, since in HSE06 it would move by -0.3 eV with the rearranged states that aren't counted.", "binding_eV": {"HSE06": -1.23}}, {"fermi_level": "mid-gap", "reaction": "N_O(+2) + Ti_In(+1) + e⁻ → N_O–Ti_In(+2)", "binding_eV": {"HSE06": 0.48}}, {"fermi_level": "the conduction band's bottom", "reaction": "N_O(-1) + Ti_In(+1) → N_O–Ti_In(0)", "binding_eV": {"HSE06": 0.53}}], "between_neutral_defects_in_HSE06": {"binding_eV": {"HSE06": 1.21}, "with_their_carriers_in_the_crystal": ["Ti_In(+1)"]}, "further_apart_in_r2SCAN": {"charge": 0, "about": "Some pairings beyond nearest neighbours, on the nearest pair's kinds of site, each relaxed once at its spin, with no search. A negative energy means that it's bound more strongly.", "pairings": [{"sites_apart_Å": 3.83, "energy_above_the_nearest_pair_eV": {"r2SCAN": 0.14}}, {"sites_apart_Å": 4.03, "energy_above_the_nearest_pair_eV": {"r2SCAN": 0.21}}, {"sites_apart_Å": 4.28, "energy_above_the_nearest_pair_eV": {"r2SCAN": 0.23}}, {"sites_apart_Å": 4.3, "energy_above_the_nearest_pair_eV": {"r2SCAN": 0.28}}, {"sites_apart_Å": 4.31, "energy_above_the_nearest_pair_eV": {"r2SCAN": 0.14}}, {"sites_apart_Å": 4.34, "energy_above_the_nearest_pair_eV": {"r2SCAN": 0.13}}, {"sites_apart_Å": 4.78, "energy_above_the_nearest_pair_eV": {"r2SCAN": 0.16}}, {"sites_apart_Å": 4.98, "energy_above_the_nearest_pair_eV": {"r2SCAN": 0.29}}]}}, "stable_charges_in_HSE06": [5, 3, 2, 0], "charge_transition_levels": [{"transition": "(+5/+3)", "above_valence_band_eV": {"HSE06": 0.47, "PBE0": 0.85, "r2SCAN": -0.37, "r2SCAN_in_the_large_cell": -0.35}, "below_conduction_band_in_HSE06_eV": 2.13}, {"transition": "(+3/+2)", "above_valence_band_eV": {"HSE06": 1.1, "PBE0": 1.48, "r2SCAN": 0.3, "r2SCAN_in_the_large_cell": 0.33}, "below_conduction_band_in_HSE06_eV": 1.5}, {"transition": "(+2/0)", "above_valence_band_eV": {"HSE06": 1.78, "PBE0": 2.17, "r2SCAN": 0.96, "r2SCAN_in_the_large_cell": 0.97}, "below_conduction_band_in_HSE06_eV": 0.82}], "levels_of_metastable_charges_between": [{"transition": "(+5/+4)", "above_valence_band_eV": {"HSE06": 0.83, "r2SCAN": -0.04}, "below_conduction_band_in_HSE06_eV": 1.78}, {"transition": "(+4/+3)", "above_valence_band_eV": {"HSE06": 0.11, "r2SCAN": -0.69}, "below_conduction_band_in_HSE06_eV": 2.49}, {"transition": "(+2/+1)", "above_valence_band_eV": {"HSE06": 1.99, "r2SCAN": 1.01}, "below_conduction_band_in_HSE06_eV": 0.61}, {"transition": "(+1/0)", "above_valence_band_eV": {"HSE06": 1.57, "r2SCAN": 0.91}, "below_conduction_band_in_HSE06_eV": 1.03}], "parts_alone": {"N_O": {"stable_charges_in_HSE06": [5, 4, 3, 2, 0, -1], "charge_transition_levels": [{"transition": "(+5/+4)", "above_valence_band_eV": {"HSE06": 0.19, "PBE0": 0.56, "r2SCAN": -0.62, "r2SCAN_in_the_large_cell": -0.57}, "below_conduction_band_in_HSE06_eV": 2.41}, {"transition": "(+4/+3)", "above_valence_band_eV": {"HSE06": 1.11, "PBE0": 1.49, "r2SCAN": 0.17, "r2SCAN_in_the_large_cell": 0.19}, "below_conduction_band_in_HSE06_eV": 1.49}, {"transition": "(+3/+2)", "above_valence_band_eV": {"HSE06": 1.27, "PBE0": 1.65, "r2SCAN": 0.47, "r2SCAN_in_the_large_cell": 0.52}, "below_conduction_band_in_HSE06_eV": 1.34}, {"transition": "(+2/0)", "above_valence_band_eV": {"HSE06": 1.5, "PBE0": 1.88, "r2SCAN": 0.65, "r2SCAN_in_the_large_cell": 0.69}, "below_conduction_band_in_HSE06_eV": 1.11}, {"transition": "(0/-1)", "above_valence_band_eV": {"HSE06": 1.92, "PBE0": 2.31, "r2SCAN": 1.28, "r2SCAN_in_the_large_cell": 1.28}, "below_conduction_band_in_HSE06_eV": 0.68}], "levels_of_metastable_charges_between": [{"transition": "(+2/+1)", "above_valence_band_eV": {"HSE06": 1.53, "PBE0": 1.92, "r2SCAN": 0.76, "r2SCAN_in_the_large_cell": 0.79}, "below_conduction_band_in_HSE06_eV": 1.07}, {"transition": "(+1/0)", "above_valence_band_eV": {"HSE06": 1.46, "PBE0": 1.84, "r2SCAN": 0.54, "r2SCAN_in_the_large_cell": 0.58}, "below_conduction_band_in_HSE06_eV": 1.14}]}, "Ti_In": {"stable_charges_in_HSE06": [1], "charge_transition_levels": []}}, "states": [{"method": "HSE06", "charge": 5, "stable_for_fermi_levels_eV": [0.0, 0.47], "net_spin_μB": 1, "structure": "One N lies between the sites, with 2 O at 1.31 to 1.34 Å and 1 Ti at 2.20 Å. One Ti lies on a 6-fold site of In, with 5 O at 1.80 to 2.46 Å and 1 N at 2.20 Å. A 4-fold site of O is empty, 2.02 Å from the N and 2.39 Å from the Ti. Those two atoms are 2.20 Å apart. Of the host's other atoms, these have drawn apart: In–O from 2.18 to 2.92 Å and In–O from 2.23 to 3.10 Å. Its largest moments, in μB, are 0.61 on N, 0.18 on O and 0.13 on O.", "energy_eV": {"HSE06": 3277.563}, "of_which_Kumagai_Oba_correction_eV": 3.28, "nearest_atoms": ["N 0.84 0.75 -0.25", "Ti -1.22 0.09 -0.63", "O 1.78 1.34 0.45", "O 0.69 1.43 -1.40", "O -2.15 0.95 -1.91", "O -2.13 -1.19 0.28", "O -1.78 1.42 0.68", "O -0.10 -1.13 -1.72", "In 2.01 0.07 2.28", "In 1.58 -2.12 -0.66", "In -1.11 -2.61 1.76", "O 2.90 -1.19 0.83", "O 0.41 -3.38 0.49", "In 1.58 3.35 -0.55", "O 0.36 0.97 3.07", "O 2.75 -0.85 -1.96", "In 1.28 0.06 -3.20"], "next_state_found": {"method": "HSE06", "higher_by_eV": {"HSE06": 0.06}, "net_spin_μB": 1, "structure": "One N lies between the sites, with 2 O at 1.32 to 1.35 Å, 1 In at 2.44 Å and 1 Ti at 2.69 Å. One Ti lies 0.34 Å from a 6-fold site of In, with 5 O at 1.78 to 2.09 Å and 1 N at 2.69 Å. A 4-fold site of O is empty, 1.97 Å from the N and 2.47 Å from the Ti. Those two atoms are 2.69 Å apart. Of the host's other atoms, these have drawn apart: In–O from 2.23 to 2.90 Å. Its largest moments, in μB, are 0.62 on N, 0.17 on O and 0.14 on O."}}, {"method": "HSE06", "charge": 4, "stable_for_fermi_levels_eV": null, "net_spin_μB": 0, "structure": "One N lies between the sites, with 2 O at 1.41 to 1.43 Å, 1 Ti at 1.96 Å and 1 In at 2.20 Å. One Ti lies 0.51 Å from a 6-fold site of In, with 5 O at 1.84 to 2.17 Å and 1 N at 1.96 Å. A 4-fold site of O is empty, 1.46 Å from the N and 2.57 Å from the Ti. Those two atoms are 1.96 Å apart. Of the host's other atoms, these have drawn apart: In–O from 2.14 to 2.95 Å and In–O from 2.23 to 3.09 Å.", "energy_eV": {"HSE06": 3278.39}, "of_which_Kumagai_Oba_correction_eV": 2.096}, {"method": "HSE06", "charge": 3, "stable_for_fermi_levels_eV": [0.47, 1.1], "net_spin_μB": 1, "structure": "One N lies 0.76 Å from a 4-fold site of O, with 1 O at 1.33 Å, 1 Ti at 1.97 Å and 1 In at 2.53 Å. One Ti lies 0.32 Å from a 6-fold site of In, with 5 O at 1.94 to 2.00 Å and 1 N at 1.97 Å. Those two atoms are 1.97 Å apart. Of the host's other atoms, these have drawn apart: In–O from 2.23 to 3.12 Å. Its largest moments, in μB, are 0.64 on N and 0.28 on O.", "energy_eV": {"HSE06": 3278.502}, "of_which_Kumagai_Oba_correction_eV": 1.178, "nearest_atoms": ["N -0.21 -0.26 0.92", "Ti 0.21 0.26 -0.92", "O 0.70 0.71 0.94", "O 1.45 -1.17 -1.36", "O -0.99 1.73 -1.34", "O -1.17 -0.88 -1.71", "O 1.64 1.46 -1.66", "In 0.28 -2.29 2.35", "In -2.38 0.02 2.39", "O -1.11 -1.25 3.63", "In -2.02 -2.34 -0.32"]}, {"method": "HSE06", "charge": 2, "stable_for_fermi_levels_eV": [1.1, 1.78], "net_spin_μB": 0, "structure": "One N lies 0.70 Å from a 4-fold site of O, with 1 O at 1.47 Å, 1 Ti at 1.91 Å and 2 In at 2.37 Å. One Ti lies on a 6-fold site of In, with 1 N at 1.91 Å and 5 O at 1.96 to 2.06 Å. Those two atoms are 1.91 Å apart. Of the host's other atoms, these have drawn apart: In–O from 2.23 to 3.08 Å.", "energy_eV": {"HSE06": 3279.605}, "of_which_Kumagai_Oba_correction_eV": 0.497, "nearest_atoms": ["N -0.25 -0.26 0.89", "Ti 0.25 0.26 -0.89", "O 0.77 0.81 0.93", "O 1.51 -1.15 -1.45", "O -1.11 -0.87 -1.79", "O -0.95 1.75 -1.45", "O 1.67 1.47 -1.74", "In 0.36 -2.17 2.15", "In -2.21 0.03 2.17", "O -1.03 -1.24 3.54", "In -1.97 -2.33 -0.43"], "next_state_found": {"method": "HSE06", "higher_by_eV": {"HSE06": 1.21}, "net_spin_μB": 2, "structure": "One N lies 0.42 Å from a 4-fold site of O, with 1 Ti at 2.07 Å, 3 In at 2.38 to 2.57 Å and 6 O at 2.49 to 3.01 Å. One Ti lies on a 6-fold site of In, with 5 O at 1.87 to 2.19 Å and 1 N at 2.07 Å. Those two atoms are 2.07 Å apart. Its largest moments, in μB, are 1.55 on N, 0.14 on O and 0.10 on O."}}, {"method": "HSE06", "charge": 1, "stable_for_fermi_levels_eV": null, "net_spin_μB": 1, "structure": "One N lies 0.33 Å from a 4-fold site of O, with 1 Ti at 2.02 Å, 3 In at 2.21 to 2.50 Å and 2 O at 2.58 to 2.68 Å. One Ti lies on a 6-fold site of In, with 5 O at 1.90 to 2.19 Å and 1 N at 2.02 Å. Those two atoms are 2.02 Å apart. Its largest moments, in μB, are 0.82 on N.", "energy_eV": {"HSE06": 3281.599}, "of_which_Kumagai_Oba_correction_eV": 0.109}, {"method": "HSE06", "charge": 0, "stable_for_fermi_levels_eV": [1.78, 2.6], "net_spin_μB": 0, "structure": "One N lies on a 4-fold site of O, with 1 Ti at 1.84 Å, 3 In at 2.22 to 2.25 Å and 2 O at 2.74 to 2.75 Å. One Ti lies on a 6-fold site of In, with 1 N at 1.84 Å and 5 O at 1.99 to 2.33 Å. Those two atoms are 1.84 Å apart.", "energy_eV": {"HSE06": 3283.173}, "of_which_Kumagai_Oba_correction_eV": 0, "nearest_atoms": ["N 0.41 0.48 0.67", "Ti -0.41 -0.48 -0.67", "O -1.38 -1.59 0.67", "O -1.70 0.88 -1.40", "O 0.77 -1.95 -1.39", "O 0.90 0.62 -2.03", "In -0.48 1.95 2.07", "In 2.02 -0.20 2.08", "In 1.69 1.97 -0.42", "O -1.88 -1.73 -1.98", "O 3.27 1.03 0.69", "O 0.94 3.35 1.15", "O 0.86 1.02 3.55"], "next_state_found": {"method": "HSE06", "higher_by_eV": {"HSE06": 0.11}, "net_spin_μB": 0, "structure": "One N lies on a 4-fold site of O, with 1 Ti at 1.84 Å, 3 In at 2.15 to 2.25 Å and 2 O at 2.74 Å. One Ti lies on a 6-fold site of In, with 1 N at 1.84 Å and 5 O at 2.03 to 2.33 Å. Those two atoms are 1.84 Å apart."}}], "search": {"charges_tried": [-2, -1, 0, 1, 2, 3, 4, 5, 6, 7, 8], "r2SCAN_relaxations_in_the_small_cell": 579, "r2SCAN_relaxations_in_the_main_cell": 65, "HSE06_relaxations": 32}, "host_crystal": {"lattice": "relaxed in r²SCAN", "primitive_cell_Å": ["5.0785 5.0785 5.0785", "5.0785 -5.0785 -5.0785", "-5.0785 5.0785 -5.0785"], "atoms_Å": ["In 0.0000 0.0000 0.0000", "In 0.0000 5.0785 0.0000", "In 0.0000 0.0000 -5.0785", "In 5.0785 0.0000 0.0000", "In -2.1945 5.0785 -2.5393", "In 7.2731 0.0000 -2.5393", "In 2.1945 0.0000 -2.5393", "In 2.8840 5.0785 -2.5393", "In 2.5393 2.8840 0.0000", "In 2.5393 2.1945 -5.0785", "In 7.6178 2.1945 0.0000", "In -2.5393 2.8840 -5.0785", "In 0.0000 2.5393 -7.2731", "In 5.0785 2.5393 2.1945", "In 5.0785 2.5393 -2.8840", "In 0.0000 2.5393 -2.1945", "O 0.9685 1.4232 -3.7361", "O 4.1100 3.6553 -1.3424", "O -0.9685 3.6553 -3.7361", "O 6.0471 1.4232 -1.3424", "O 0.9685 8.7339 -1.3424", "O 4.1100 -3.6553 -3.7361", "O -0.9685 6.5017 -1.3424", "O 6.0471 -1.4232 -3.7361", "O 1.3424 6.0471 -3.6553", "O 3.7361 -0.9685 -1.4232", "O 1.3424 4.1100 -1.4232", "O 3.7361 0.9685 -3.6553", "O 3.7361 6.0471 3.6553", "O 1.3424 -0.9685 -8.7339", "O 3.7361 4.1100 1.4232", "O 1.3424 0.9685 -6.5017", "O 1.4232 6.4210 0.9685", "O 3.6553 -1.3424 -6.0471", "O 3.6553 6.4210 -0.9685", "O 1.4232 -1.3424 -4.1100", "O 3.6553 3.7361 -4.1100", "O 1.4232 1.3424 -0.9685", "O 1.4232 3.7361 -6.0471", "O 3.6553 1.3424 0.9685"], "static_permittivity_in_r2SCAN_xx_yy_zz": [10.5, 10.5, 10.5], "supercells": {"small": {"atoms": 80, "nearest_image_Å": 10.2}, "main": {"atoms": 160, "nearest_image_Å": 14.4, "matrix": [[-1, 1, 0], [-1, -1, -2], [-1, -2, -1]], "k_point": [-0.02, 0.52, -0.25]}, "large": {"atoms": 320, "nearest_image_Å": 17.6}}}, "notes_on_the_results": {"notes_with_values_in_HSE06_unless_they_name_another_method": ["N_O–Ti_In(+5) has a charge correction of 3.3 eV, so its energy is less sure.", "N_O–Ti_In(+5) fits a point charge poorly, so its correction may be off by 0.2 eV, by a rough estimate.", "N_O–Ti_In(+6) has a state in which atoms of the host have joined or left their sites, which isn't counted, whether the host or a guest holds the further holes. It would lie under the less positive charges for a Fermi level below 0.44 eV.", "N_O(+5) has a charge correction of 3.5 eV, so its energy is less sure.", "N_O(+5) fits a point charge poorly, so its correction may be off by 0.2 eV, by a rough estimate.", "Ti_In(+3) has a state in which atoms of the host have joined or left their sites to take the further holes, which isn't counted. It would lie under the less positive charges for a Fermi level below 0.45 eV.", "In HSE06 the host traps a hole by itself, 0.11 eV from the band's edge, so a further one that a defect holds no more than 0.05 eV deeper isn't counted."]}, "run_times": ["search of many r²SCAN relaxations, four at a time, in the small cell, 14 runs (80 atoms): 484 to 2,294 s each on 16 vCPUs (AMD EPYC).", "r²SCAN relaxation, in the main cell, 74 runs: 64 to 411 s each on 8 vCPUs (AMD EPYC, Intel Xeon).", "HSE06 band edges, in the primitive cell (40 atoms): 15 s on 32 vCPUs (AMD EPYC).", "r²SCAN band edges, in the primitive cell, 2 runs (40 atoms): 7 to 12 s each on 32 vCPUs (AMD EPYC).", "HSE06 relaxation, in the main cell, 33 runs: 6 to 22 s each on one H100.", "r²SCAN relaxation, in the large cell: 54 s on 32 vCPUs (AMD EPYC).", "r²SCAN relaxation, in the large cell, 5 runs: 6 to 17 s each on one H100.", "PBE0 relaxation, in the main cell, 6 runs: 6 to 10 s each on one H100.", "PBE0 band edges, in the primitive cell (40 atoms): 12 s on 32 vCPUs (AMD EPYC)."]}